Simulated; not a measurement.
{"formula": "V2CoPd6", "space_group": "Fmmm", "property": "magnetic ground state among collinear orders", "method": {"name": "r²SCAN", "program": "dft", "known_error": "On metals of V to Ni other than oxides and halides in our tests, it told rightly whether a magnet has a net moment or is an antiferromagnet in 82 of 96, made strong magnets' net moments 14% too large on average, and gave moments to 13 of 22 that have no magnetic order. Its competing phases and elements may have used any of our builds. Put on one zero, their energies agreed within 0.13 meV per atom in nine of ten, but about one magnetic run in fifty ended in another state."}, "notes": ["The moments are spins alone, and a site's is that within a sphere whose radius is about 0.4 of its atom's shortest bond.", "A label such as Pd1 counts that element's sites, in the structure's order.", "The polarisation is averaged over about 0.1 eV.", "Moments that are too large can reverse the polarisation's sign, as they do in iron.", "r²SCAN puts the magnetic metals Cr, Fe and Co too low in energy beside many of their compounds, so one that has been made can seem unstable, most of all where that element is among its competing phases.", "In our tests r²SCAN made most magnetic metals' net moments too large, a few by over half. A weak moment can be several times too large, and even a large one may not be real."], "caution": "Some of these results are doubtful; see the notes after them.", "structure": {"cell": {"a": 3.885, "b": 11.287, "c": 11.687}, "sites": [["V", "8i", 0, 0, 0.3405], ["Co", "4a", 0, 0, 0], ["Pd", "8h", 0, 0.3406, 0], ["Pd", "16m", 0, 0.1565, 0.1674]], "relaxed_in": "r²SCAN", "starting_structure": "a calculated one from the Alexandria database"}, "values": {"magnetic_order": "ferrimagnetic", "kind_of_order_is_decided_in_this_method": false, "net_moment_μB_per_formula_unit": 1.48, "magnetisation_T": 0.14, "site_moments_μB": {"V": 1.55, "Co": -2.03, "Pd1": -0.07}, "spin_polarisation_at_fermi_level_percent": 57, "list_of_orders": [{"order": "spins opposed in all of the Co–V pairs at 2.71 Å, none of the V–V pairs at 2.78 Å and none of the Co–V pairs at 5.98 Å", "energy_meV_per_magnetic_atom": -73}, {"order": "the ground state's order (spins opposed in all of the Co–V pairs at 2.71 Å, none of the V–V pairs at 2.78 Å and all of the Co–V pairs at 5.98 Å)", "energy_meV_per_magnetic_atom": -70}, {"order": "spins opposed in all of the Co–V pairs at 2.71 Å, all of the V–V pairs at 2.78 Å and none of the Co–V pairs at 5.98 Å", "energy_meV_per_magnetic_atom": -59}, {"order": "parallel spins (1.1 μB on V)", "energy_meV_per_magnetic_atom": 0}]}, "ground_state": {"method": "r²SCAN", "program": "dft", "energy_above_hull_meV_per_atom": 23}, "notes_on_the_results": {"notes": ["By their coarse meshes of k-points, the list's energies can be several meV off.", "The magnetic order is undecided, since the lowest states are too close to rank with confidence. One of them has opposed spins and no net moment, and the values are for another. Spins are opposed in all of the Co–V pairs at 2.69 Å and in none of the V–V pairs at 2.87 Å.", "This is the lowest state found from 12 collinear starts. The list's distances and energies, per V or Co atom, are from rougher runs with fewer k-points, on the structure relaxed from parallel spins. With the two compared states relaxed and with the full k-points, this state lies 80 meV per V or Co atom below parallel spins. The order that is lowest in the list ends 2.6 meV per V or Co atom above this one. The list leaves out further states, from −56 up."]}}